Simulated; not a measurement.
{"material": "amorphous Sb₉Ge₈Te₈₃", "nominal_atomic_percent": {"Ge": 8.0, "Sb": 9.0, "Te": 83.0}, "how_its_cells_were_made": "A learned potential (a NEP) cooled 6 melts of about 100 atoms (starting temperature 1200 K) at 0.7 K/ps, under 0.3 GPa, and another, PET-MAD, annealed them. VASP, in r²SCAN+rVV10 without spin, then relaxed each glass's atoms and volume at 0 K. The melts were cooled under a load, which was chosen to bring six trial glasses near their measured densities. So fast a quench leaves more disorder than a real glass has, and the composition may really crystallise or unmix.", "cell": "Number 1 of 6. One cell's values scatter about the glass's.", "atoms_in_the_cell": {"Ge": 8, "Sb": 10, "Te": 86}, "structure": {"method": "A learned potential's quench, last relaxed in r²SCAN+rVV10 by our DFT code.", "cubic_cell_side_angstrom": 15.437, "positions_angstrom": {"Ge": [[7.65, 3.86, 4.69], [1.28, 15.06, 14.63], [13.83, 5.83, 7.94], [2.2, 12.89, 10.47], [14.8, 2.37, 8.98], [11.51, 9.89, 9.71], [11.84, 2.82, 6.64], [6.46, 3.15, 8.72]], "Sb": [[7.61, 7.61, 3.42], [9.71, 4.42, 10.1], [15.32, 9.61, 10.01], [10.48, 0.07, 3.97], [10.13, 11.91, 13.35], [5.03, 6.82, 7.87], [0.88, 1.25, 1.3], [12.44, 0.01, 0.22], [8.45, 4.2, 0.73], [10.73, 12.06, 6.65]], "Te": [[11.61, 8.68, 7.29], [14.35, 8.25, 6.95], [1.69, 1.13, 5.47], [10.69, 0.62, 13.16], [1.11, 9.87, 3.6], [1.76, 4.54, 3.38], [2.46, 13.01, 3.57], [9.45, 7.78, 14.98], [14.77, 5.68, 4.12], [9.19, 11.17, 10.12], [6.01, 9.52, 6.91], [5.54, 5.84, 4.95], [2.1, 7.16, 11.43], [6.72, 6.44, 0.4], [13.83, 11.79, 0.64], [10.71, 1.77, 1.69], [9.44, 1.9, 5.94], [11.45, 5.41, 6.88], [1.55, 10.83, 1.1], [12.21, 1.8, 9.1], [14.04, 2.49, 15.02], [6.67, 2.74, 2.32], [4.99, 9.86, 4.05], [2.93, 11.58, 12.67], [8.01, 14.22, 12.74], [8.08, 5.59, 12.19], [13.56, 10.79, 3.8], [3.28, 7.47, 4.08], [3.52, 15.24, 2.18], [12.79, 14.08, 6.58], [8.53, 8.05, 10.63], [4.44, 4.95, 1.34], [1.93, 11.01, 8.69], [4.45, 9.88, 1.16], [9.97, 13.77, 9.4], [1.86, 1.06, 12.51], [0.68, 9.9, 12.78], [0.81, 5.06, 14.95], [5.57, 1.13, 13.93], [12.4, 7.91, 2.66], [3.3, 14.34, 5.86], [10.82, 11.81, 3.81], [6.03, 12.23, 12.45], [7.76, 9.72, 13.84], [4.46, 7.46, 12.77], [11.47, 8.14, 11.57], [14.72, 12.27, 5.91], [5.61, 1.6, 6.85], [14.26, 6.99, 14.36], [13.05, 2.32, 12.37], [4.88, 3.52, 10.78], [3.59, 13.9, 15.19], [7.76, 2.84, 13.62], [7.22, 11.02, 1.06], [14.49, 14.89, 2.43], [12.29, 6.06, 0.62], [13.04, 3.71, 3.07], [0.09, 3.63, 11.24], [14.76, 13.51, 13.87], [3.58, 3.27, 5.42], [8.43, 13.6, 6.87], [2.27, 7.8, 6.62], [11.86, 13.87, 11.91], [10.13, 13.17, 0.57], [12.52, 10.17, 14.11], [7.66, 5.33, 7.89], [7.78, 14.73, 0.16], [9.51, 5.52, 3.61], [13.96, 5.94, 10.56], [2.91, 4.97, 9.52], [13.33, 1.52, 4.84], [10.86, 4.43, 12.79], [4.08, 14.55, 9.7], [9.87, 9.26, 1.97], [3.27, 2.8, 14.26], [0.01, 14.29, 10.81], [8.42, 1.9, 9.94], [5.86, 12.5, 9.69], [15.44, 4.0, 7.07], [7.62, 14.93, 3.27], [5.62, 8.46, 10.3], [7.57, 12.16, 3.81], [2.8, 6.98, 0.18], [8.5, 9.05, 5.86], [0.82, 0.29, 8.38], [13.37, 11.69, 9.81]]}}, "density": {"method": "The volume that VASP's r²SCAN+rVV10 gave after the learned potential's quench.", "known_error": "It was about 4% under the measured density in 32 chalcogenide glasses and films.", "g_per_cm3": 5.77}, "thermal_conductivity": {"method": "Calculated by the harmonic theory of Allen and Feldman, in r²SCAN+rVV10 without spin, by our plane-wave PAW DFT code. That relaxed the cell's atoms again at its volume, to 0.003 eV/Å, and found its force constants by perturbation theory, at 300 eV and Γ. They were interpolated to 4×4×4 wavevectors. The long-ranged forces of the Born charges are left out in this cell, and the levels there are smeared by 0.05 eV. A mode's diffusivity sums its couplings to the others by the heat flux, and we gave that sum's delta function a Gaussian's standard deviation of 0.25 meV, which is four spacings of the lower half of the modes. The modes have Bose–Einstein statistics, and the structure is frozen at every temperature. Anharmonicity, the long free paths of sound waves, any electrons' heat and a film's interfaces are left out.", "known_error": "It usually reads low, and it failed its check on changes. For about 35 chalcogenide glasses and films at room temperature, it gave a median of about 0.75 of the measured value, and 0.6 to 1.15 for eight in ten. Most bulk selenides read about 0.7, as did Ge₂Sb₂Te₅, the best-measured film, while one laboratory's films and two Te-rich glasses mostly read high. It followed the changes among bulk Ge–Ga–Se glasses, but among like tellurides it did worse than assuming none. Other temperatures are unchecked, and many such glasses soften or crystallise below 600 K.", "cautions": ["Some of these results are doubtful; see the notes after them."], "at_300_k_w_per_m_k": 0.15, "along_x_y_and_z_at_300_k_w_per_m_k": [0.159, 0.145, 0.145], "by_temperature_w_per_m_k": {"100 K": 0.142, "150 K": 0.146, "200 K": 0.148, "250 K": 0.149, "300 K": 0.15, "400 K": 0.15, "500 K": 0.15, "600 K": 0.15}, "notes_on_the_results": {"cautions": ["In this cell, some interpolated modes away from Γ are imaginary, and are left out.", "Its response to a field was very uneven, or off by over 10% by the program's estimate, so it was run again without the field."]}}, "run_times": ["r²SCAN+rVV10 relaxation, perturbation theory with a field and Allen–Feldman sums in our DFT code (104 atoms): 4,599 s on 16 vCPUs (AMD EPYC).", "r²SCAN+rVV10 relaxation, perturbation theory and Allen–Feldman sums in our DFT code (104 atoms): 3,921 s on 16 vCPUs (AMD EPYC)."]}